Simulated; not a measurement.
{"formula": "SiPF", "space_group": "R3m", "property": "spin–orbit splittings at the band edges", "method": {"name": "r²SCAN with spin–orbit coupling", "program": "dft", "known_error": "In our tests on 11 semiconductors with no atom heavier than tellurium, r²SCAN's split-off energies were typically 5% under the measured ones (in Carrier and Wei, arXiv:cond-mat/0403409), while its gaps are usually too narrow, and its spin splittings have had only one test against measurement (Sakano et al., arXiv:1205.3005)."}, "notes": ["The bands, and so the gap, were made self-consistent with spin–orbit coupling, with no atom moved.", "Coordinates of k are in the reciprocal axes of the conventional cell.", "The remaining notes are on the crystal's structure and ground state.", "The gap in r²SCAN+rVV10 is typically 20 to 30% too narrow, by our tests."], "structure": {"cell": {"a": 3.515, "c": 15.992}, "sites": [["Si", "3a", 0, 0, 0], ["P", "3a", 0, 0, 0.3924], ["F", "3a", 0, 0, 0.9001]], "relaxed_in": "r²SCAN+rVV10", "starting_structure": "a calculated one from the Alexandria database"}, "values": {"r²SCAN_gap_without_the_coupling_eV": 2.84, "r²SCAN_gap_with_the_coupling_eV": 2.82, "valence_top_at": "Γ", "conduction_bottom_at": "zone-boundary point k = (0, 0.5, 1)", "valence_spin_splitting_meV": 0, "valence_spin_splitting_coefficient_α_eV_Å": "under 0.05", "conduction_spin_splitting_meV": 0, "conduction_spin_splitting_coefficient_α_eV_Å": "under 0.05"}, "ground_state": {"method": "r²SCAN+rVV10", "program": "dft", "energy_above_hull_meV_per_atom": 81, "magnetic_order": "none"}, "notes_on_the_results": {"notes": ["Without the coupling, neither edge is a threefold level that lies clear of the other bands, so no split-off energy is given.", "Spins at the valence edge: the band's two branches lie within 1 meV of each other. Near Γ they have no splitting that is linear in k, or one with a coefficient under 0.05 eV Å.", "Spins at the conduction edge: the band's two branches lie within 1 meV of each other. Near the zone-boundary point k = (0, 0.5, 1) they have no splitting that is linear in k, or one with a coefficient under 0.05 eV Å. The fit gives about 0.005, which is too small to be resolved here."]}, "run_times": {"this_property": ["r²SCAN single point, 2 runs (3 atoms): 6 s (196 k-points) and 9 s (864 k-points) on 4 vCPUs (AMD EPYC).", "r²SCAN single point with band energies, 2 runs (3 atoms, 196 k-points): 5 s (bands at 17 k-points) and 8 s (bands at 98 k-points) on 4 vCPUs (AMD EPYC).", "r²SCAN+SOC single point with band energies (3 atoms, 196 k-points, with a search for the band edges over many further k-points): 11 s on 4 vCPUs (AMD EPYC).", "Together these used 2.6 vCPU-minutes."]}}